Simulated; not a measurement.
{"title": "A matched pair for the selective deposition of HfO₂: HfCp(NMe₂)₃, with PhSH as the inhibitor, on Cu(111) and on HfO₂", "precursor": "HfCp(NMe₂)₃ [(cyclopentadienyl)tris(dimethylamido)hafnium]", "inhibitor": "PhSH [benzenethiol]", "co-reactant": "H₂O [water]", "series": ["Selective deposition: HfCp(NMe₂)₃ [(cyclopentadienyl)tris(dimethylamido)hafnium], after each inhibitor, on two surfaces. The first is bare Cu(111), and the second is amorphous HfO₂ with 6.7 OH per nm²"], "method": "Plane-wave PAW DFT, on periodic slabs. Learned potentials quenched any glass and proposed the poses and paths, and r²SCAN+rVV10 refined the lowest, so it gives the structures, bond lengths and charges. The other functionals' energies are single points on those structures, with hybrids only where the slab has a gap. A lower pose or path may exist, and only a few sorts of first reaction were searched. On a layer those were up to three sorts at what is left of the surface, and one attack on the inhibitor.", "known_errors": "Such calculations failed our test of whether they predict a measured selectivity. A kinetic rule, which we fixed beforehand, turned their energies into a call of growth on one surface, on the other, or with no selectivity. It was right for 22 of 50 published cases (44%), where always saying “no selectivity” is right for 25. Of the 25 selective cases it got 6 and had 3 backwards, and it called 9 of the other 25 selective. Where all the functionals agreed it was right for 19 of 38. On 24 further cases it got 11, as does that same guess. This tests the slabs, the energies and that rule together, and says nothing of any one energy's accuracy. The simpler comparisons of rates that are given here weren't tested themselves, and neither they nor the methods' agreement should be read as a forecast of whether or where a film grows. Each surface is one small, ideal patch, which is taken to stay as it is. A rate is that of the most reactive site that was found, however scarce, so a face with few such sites can seem as reactive as one with many. Steps, grain boundaries, dirt, later reactions, the precursor's decomposition in the gas and the growth of nuclei are left out, so a ratio of first steps' rates isn't a film's selectivity. This method's transition states missed our check against measurements: r²SCAN+rVV10 put 18 of 19, mostly of small molecules on silicon and metals, lower against the gas than experiments do, and was off by 0.38 eV on average (76% of their mean size, or 3.7 decades in a rate at 250 °C), and rev-vdW-DF2 by 0.30 eV (59%). A second check judged r²SCAN+rVV10's mean errors by pass marks that we fixed beforehand. Its measurements are mostly of small molecules, and its desorptions mostly of weakly bound ones, near 200 K. The 55 free-energy barriers to desorption from metals were 22% off, mostly too high, which passes, but is no better than guessing one value for all (rev-vdW-DF2 was 30% off, mostly too low, and misses). Without Au and Ag r²SCAN+rVV10's error is 32%, which would miss. The 31 on bare oxides and graphite were 18% off, which passes (rev-vdW-DF2 was 29% off, and misses). The 20 prefactors of desorption were 1.5 decades off, mostly too high, which only just passes, but is no better than guessing one value for all. The 16 free-energy barriers to a first reaction on metals were 26% off, mostly too low, which misses (rev-vdW-DF2 was 26% off, mostly too low, and misses). The 14 free-energy barriers to a layer's decomposition on metals were 51% off, mostly too high, which misses, and is no better than guessing one value for all (rev-vdW-DF2 was 50% off, and misses). The worst was four times too high, in a perfect layer that left its fragments no free site, and 3 more layers gave no value. The 10 chances that a precursor reacts at a collision were 4.2 decades off, too high in 8, which misses, and is no better than guessing one value for all (rev-vdW-DF2 was 4.0 decades off, too high in 8, and misses). About half of those references are our estimates from the dose that saturates a face, whereas the calculation is for its best site. The 12 chances that H₂ or CH₄ reacts at a collision with a metal were 1.6 decades off, too high in 12, which passes (rev-vdW-DF2 was 1.0 decades off, too high in 10, and passes). The 43 full layers' densities were 27% off, which misses. On metals the outcome was right for 42 of 43 molecules that react on heating, and 18 of 27 that leave whole, which misses. Another 5 of its slowest cases hadn't ended. No rate was checked for a precursor of Mo, Ru or Hf, on a native oxide, or for any precursor on a layer.", "definitions": "Energies are electronic ones, in eV, with no zero-point term. A binding energy, a top and a reaction energy count from the surface and the molecule apart, and are negative where they lie lower. A reaction's top is its highest saddle, or what stands in for one, and its products may lie higher still. Its barrier is that top above the whole molecule's bound state, as it's given. No barrier was searched between that state and the gas or a path's start, so the desorption barrier is taken as the binding's size. A reaction's values are those of the site where its path was followed, and its product may lie lower at another. A table of the fastest reaction's rates takes each method's own fastest at each temperature. But on a layer each reaction's way in from the gas was followed too, and gives the top where it's the harder step. A layer's loss counts from the intact layer, with any co-reactant apart. It's that of one of the better-held molecules, so a weaker one may go sooner, and the last ones later. A method that has no value for it is given r²SCAN+rVV10's in the fates. Those and the uptakes are a freshly dosed layer's, before any co-reactant. A star marks what is bound to the surface, and ·H a molecule or ligand that has taken up a hydrogen.", "rates": {"about": "Rates are by transition-state theory, from each named method's energies on r²SCAN+rVV10's structures, with a value for each temperature. The spread is the range of the methods' logarithms. rev-vdW-DF2 and optB88-vdW are close kin, so their agreement shows little. Gases are ideal, with their translation, rigid rotation, symmetry number and spin. Calculated vibrations are r²SCAN+rVV10's harmonic ones, of the whole molecule and of the surface's light atoms that it engages. A small imaginary one counts as real, and any under 50 cm⁻¹ is raised to that. Estimated vibrations come from a rule of ours, which turns a gas's rigid motions into soft vibrations and is fitted to calculated ones, so their prefactors are only typical ones. On 919 calculated states, most of them outside that fit, it misses the free energy's thermal part by 12% on average (about 13-fold in a rate at 280 °C), and by far more with bulky ligands, so it's shifted to match a like calculated state where there is one. For a bulky precursor that is bonded or reacting on an insulator's layer, that shift instead comes from fits of ours to how tightly its structure is held, made on about 4,000 calculated states. With each face left out in turn, they miss those states' thermal part by 5% on average (about threefold in a rate at 250 °C). They're less sure in the most crowded states, and at a top that is no saddle. On a conductor's layer the same fits are used, and are less sure, since they were made on insulators. They're corrected there by half of their mean miss on the clean face, for that precursor or else for others. Every site is taken to cover 0.2 nm², to match the calculated one, to ignore its neighbours and to trap each molecule that strikes it while it's empty. Desorption follows from that by detailed balance. “At once” marks a constant over kT/h, about 10¹³ s⁻¹, where this theory fails and no spread is given. A reaction's rate is how fast an unreacted site is converted for good, if that were its only reaction. A product can fall back until its by-product leaves, or until a further step uses it up, which is assumed to take a second. Only the time that a site spends unreacted is counted, so a rate can exceed that step's. A layer's group that leaves as a molecule counts as lost only once it's in the gas. An H atom that splits off an arriving molecule on a metal is assumed not to return. The rate includes the wait for a molecule, so it can't exceed the collisions, and methods that all reach that limit may still differ on the barrier. Tunnelling, other conformers and a weakly bound molecule's free gliding are left out, so the spread isn't the whole error. These are single steps on an ideal face, and not rates of growth.", "celsius": [150, 250, 350], "pressures_Pa": {"precursor": 10, "inhibitor": 100, "co-reactant": 100}}, "surfaces": {"Cu(111)": {"is": "bare Cu(111)", "work_function_eV": {"r²SCAN+rVV10": 4.93}}, "HfO₂": {"is": "amorphous HfO₂ with 6.7 OH per nm²", "note": "This is one patch of 1.2 nm² of one glass, whose sites differ from each other and from other patches'.", "slab's_band_edges_from_the_vacuum_eV": {"r²SCAN+rVV10": {"highest_filled": -5.69, "lowest_empty": -1.4}, "HSE06-D3(BJ)": {"highest_filled": -6.39, "lowest_empty": -1.07}}}}, "precursor_on_the_clean_surfaces": {"Cu(111)": {"cell": "0.88 nm², 64 atoms before the gas, 4×4 k-points and 510 eV", "doubts": ["Some of these results are doubtful; see the notes after them."], "whole_molecule": {"held_by": "3 bonds between its N and the face's Cu and 3 bonds between its Hf and the face's Cu", "shortest_distances_Å": {"its N to the face's Cu": 2.24, "its Hf to the face's Cu": 3.09}, "its_most_stretched_bond": "Hf–N, by 4%", "bader_charge_of_the_bound_molecule_e": 0.0, "binding_energy_eV": {"r²SCAN+rVV10": -1.37, "rev-vdW-DF2": -0.8, "optB88-vdW": -1.01, "spread": "0.57 eV (42%)"}, "vibrations": "calculated", "desorption": {"log10_prefactor_per_second_at_250_C": 21.4, "log10_rate_constant_per_second": {"r²SCAN+rVV10": [5.9, 8.9, 10.8], "rev-vdW-DF2": [12.6, "at once", "at once"], "optB88-vdW": [10.1, 12.3, "at once"], "spread": [6.7, null, null]}}}, "fastest_reaction_by_r²SCAN+rVV10_at_250_C": {"equation": "HfCp(NMe₂)₃ → C₁₁H₂₂HfN₃* + H*, by C–H scission", "doubts": ["Some of these results are doubtful; see the notes after them."], "sort": "scission of one of its C–H bonds", "lengths_at_its_top_Å": {"C–H, parting": 1.83}, "bader_charge_of_the_gas's_atoms_at_its_end_e": 0.03, "reaction_energy_eV": {"r²SCAN+rVV10": -0.87, "rev-vdW-DF2": -0.5, "optB88-vdW": -0.7, "spread": "0.37 eV (43%)"}, "vibrations": "calculated", "log10_prefactor_per_second_at_250_C": 15.0, "notes_on_the_results": {"doubts": ["By r²SCAN+rVV10 at 250 °C its H could return within a second, so its rate holds only if that H is carried off."]}}, "other_reactions": [{"equation": "HfCp(NMe₂)₃ → Hf(C₅H₅)(NMe₂)₂* + NMe₂*", "doubts": ["Some of these results are doubtful; see the notes after them."], "r²SCAN+rVV10": {"reaction_energy_eV": -1.3}, "notes_on_the_results": {"doubts": ["At 250 °C its product mostly falls back.", "On its path the molecule comes near its periodic image, so the values include that contact."]}}, {"equation": "HfCp(NMe₂)₃ → Hf(NMe₂)₃* + C₅H₅*", "doubts": ["Some of these results are doubtful; see the notes after them."], "r²SCAN+rVV10": {"reaction_energy_eV": -1.75}, "notes_on_the_results": {"doubts": ["Another proposed path, which might be lower, came to nothing in DFT.", "On its path the molecule comes near its periodic image, so the values include that contact.", "Its reaction energy is that of a lower form of the product, to which no way was calculated."]}}], "notes_on_the_results": {"doubts": ["The bound molecule comes within 2.3 Å of its periodic image, so its energy includes that contact."]}}, "HfO₂": {"cell": "1.19 nm², 105 atoms before the gas, 1×1 k-points and 540 eV", "doubts": ["Some of these results are doubtful; see the notes after them."], "whole_molecule": {"held_by": "1 bond between its Hf and the face's O, 1 bond between its N and the face's Hf and 1 hydrogen bond between its N and the face's H", "shortest_distances_Å": {"its Hf to the face's O": 2.12, "its N to the face's Hf": 2.43, "its N to the face's H": 1.7}, "its_most_stretched_bond": "Hf–N, by 14%", "bader_charge_of_the_bound_molecule_e": 0.07, "binding_energy_eV": {"r²SCAN+rVV10": -1.75, "rev-vdW-DF2": -1.42, "optB88-vdW": -1.76, "HSE06-D3(BJ)": -1.78, "ωB97M-V": -1.88, "spread": "0.46 eV (26%)"}, "vibrations": "calculated"}, "fastest_reaction_by_r²SCAN+rVV10_at_250_C": {"equation": "O–H* + HfCp(NMe₂)₃ → O–Hf(C₅H₅)(NMe₂)₂* + HNMe₂", "doubts": ["Some of these results are doubtful; see the notes after them."], "sort": "exchange of its NMe₂ with the face's O–H", "lengths_at_its_top_Å": {"O–H, parting": 1.12, "H–N, forming": 1.45, "Hf–O, forming": 2.11}, "reaction_energy_with_the_by_product_in_the_gas_eV": {"r²SCAN+rVV10": -1.68, "rev-vdW-DF2": -1.4, "optB88-vdW": -1.63, "HSE06-D3(BJ)": -1.87, "ωB97M-V": -1.83, "spread": "0.47 eV (28%)"}, "the_same_with_the_product_settled_to_a_lower_form_which_the_rates_do_not_use_eV": {"r²SCAN+rVV10": -1.89, "rev-vdW-DF2": -1.62, "optB88-vdW": -1.85, "HSE06-D3(BJ)": -2.09, "ωB97M-V": -2.02, "spread": "0.47 eV (25%)"}, "desorption_barrier_of_the_by_product_eV": {"r²SCAN+rVV10": 0.79, "rev-vdW-DF2": 0.63, "optB88-vdW": 0.79, "HSE06-D3(BJ)": 0.6, "ωB97M-V": 0.87, "spread": "0.27 eV (34%)"}, "vibrations": "calculated", "log10_prefactor_per_second_at_250_C": 12.5, "notes_on_the_results": {"doubts": ["Another proposed path, which might be lower, came to nothing in DFT."]}}, "other_reactions": [{"equation": "HfCp(NMe₂)₃ → Hf(C₅H₅)(NMe₂)₂* + NMe₂*", "doubts": ["Some of these results are doubtful; see the notes after them."], "r²SCAN+rVV10": {"reaction_energy_eV": -1.46}, "notes_on_the_results": {"doubts": ["No barrier was found.", "At 250 °C its product mostly falls back.", "Its path starts from a shallow minimum 1.08 eV above the bound molecule in r²SCAN+rVV10, so a molecule that has settled needs at least that much.", "On its path the molecule comes near its periodic image, so the values include that contact.", "Its reaction energy is that of a lower form of the product, to which no way was calculated."]}}, {"equation": "O–H* + HfCp(NMe₂)₃ → O–Hf(NMe₂)₃* + CpH", "doubts": ["Some of these results are doubtful; see the notes after them."], "r²SCAN+rVV10": {"reaction_energy_with_the_by_product_in_the_gas_eV": -0.36, "the_same_with_the_product_settled_to_a_lower_form_which_the_rates_do_not_use_eV": -1.19}, "notes_on_the_results": {"doubts": ["On its path the molecule comes near its periodic image, so the values include that contact."]}}], "notes_on_the_results": {"doubts": ["The face has rearranged under the bound molecule, in that 1 of its Hf–O bonds parted. The binding includes that, and no barrier to it was searched for."]}}}, "inhibitor_on_the_clean_surfaces": {"Cu(111)": {"cell": "0.88 nm², 64 atoms before the gas, 4×4 k-points and 510 eV", "whole_molecule": {"held_by": "1 bond between its S and the face's Cu", "shortest_distances_Å": {"its S to the face's Cu": 2.39}, "bader_charge_of_the_bound_molecule_e": 0.06, "binding_energy_eV": {"r²SCAN+rVV10": -1.17, "rev-vdW-DF2": -0.87, "optB88-vdW": -0.97, "spread": "0.30 eV (26%)"}, "vibrations": "calculated", "desorption": {"log10_prefactor_per_second_at_250_C": 17.1, "log10_rate_constant_per_second": {"r²SCAN+rVV10": [6.8, 8.5], "rev-vdW-DF2": [7.9, 9.7, 10.9], "optB88-vdW": [6.7, 8.7, 10.1]}}}, "fastest_reaction_by_r²SCAN+rVV10_at_250_C": {"equation": "PhSH → SPh* + H*, by S–H scission", "sort": "scission of its S–H bond", "lengths_at_its_top_Å": {"S–H, parting": 1.7}, "bader_charge_of_the_gas's_atoms_at_its_end_e": -0.71, "reaction_energy_eV": {"r²SCAN+rVV10": -2.11, "rev-vdW-DF2": -1.5, "optB88-vdW": -1.49, "spread": "0.62 eV (29%)"}, "vibrations": "calculated", "log10_prefactor_per_second_at_250_C": 12.9}, "other_reactions": [{"equation": "PhSH → SH* + C₆H₅*", "r²SCAN+rVV10": {"reaction_energy_eV": -1.44}, "notes_on_the_results": {"doubts": ["At 250 °C its product mostly falls back."]}}]}, "HfO₂": {"cell": "1.19 nm², 105 atoms before the gas, 1×1 k-points and 540 eV", "whole_molecule": {"held_by": "1 bond between its S and the face's Hf", "shortest_distances_Å": {"its S to the face's Hf": 3.02}, "bader_charge_of_the_bound_molecule_e": 0.05, "binding_energy_eV": {"r²SCAN+rVV10": -1.06, "rev-vdW-DF2": -0.89, "optB88-vdW": -1.11, "HSE06-D3(BJ)": -1.26, "ωB97M-V": -1.1, "spread": "0.37 eV (35%)"}, "vibrations": "calculated", "desorption": {"log10_prefactor_per_second_at_250_C": 17.6, "log10_rate_constant_per_second": {"r²SCAN+rVV10": [6.3, 8.5, 9.9], "rev-vdW-DF2": [8.3, 10.1, 11.3], "optB88-vdW": [5.6, 7.9, 9.5], "HSE06-D3(BJ)": [3.9, 6.5, 8.3], "ωB97M-V": [5.9, 8.1, 9.6], "spread": [3.6, 3.0]}}}, "fastest_reaction_by_r²SCAN+rVV10_at_250_C": {"equation": "OH* + PhSH → SPh* + H₂O (one of its paths)", "sort": "condensation of its S–H with the face's O–H group", "lengths_at_its_top_Å": {"S–H, parting": 1.6, "H–O, forming": 1.29, "Hf–S, forming": 3.4}, "desorption_barrier_of_the_by_product_eV": {"r²SCAN+rVV10": 0.72, "rev-vdW-DF2": 0.61, "optB88-vdW": 0.64, "HSE06-D3(BJ)": 0.61, "ωB97M-V": 0.58, "spread": "0.14 eV (19%)"}, "vibrations": "calculated", "log10_prefactor_per_second_at_250_C": 12.6}, "other_reactions": [{"equation": "PhSH → SPh* + H*, by S–H scission", "r²SCAN+rVV10": {"reaction_energy_eV": -1.02}, "notes_on_the_results": {"doubts": ["At 250 °C its product mostly falls back."]}}, {"equation": "OH* + PhSH → SPh* + H₂O (one of its paths)", "doubts": ["Its top is the highest structure on the lowest way through all that DFT's search calculated, and may be no true saddle.", "Some of these results are doubtful; see the notes after them."], "notes_on_the_results": {"doubts": ["At 250 °C its product mostly falls back.", "Its rate has the by-product leave before the product takes its settled form. If the two go together, the reaction may last more readily than its rate says, by up to 2.2 decades in r²SCAN+rVV10 at 250 °C."]}}]}}, "inhibitor_layers": {"Cu(111)": {"form": "a layer of C₆H₅S from PhSH, held by S–Cu bonds (PhSH → C₆H₅S* + ½ H₂)", "molecules_in_the_cell": 8, "molecules_per_nm2": 5.4, "height_Å": 6.9, "bonds_to_the_face": {"S–Cu": {"for_each_molecule": 3.0, "mean_Å": 2.31}}, "share_of_the_face_hidden_from_above": 1.0, "widest_opening_from_above_Å": 0.1, "widest_opening_with_one_missing_Å": 1.7, "energy_of_adding_the_first_eV": {"r²SCAN+rVV10": -1.88, "rev-vdW-DF2": -1.42, "optB88-vdW": -1.44, "spread": "0.46 eV (24%)"}, "loss_by_heat": {"equation": "2 C₆H₅S* → (C₆H₅S)₂", "doubts": ["Some of these results are doubtful; see the notes after them."], "reaction_energy_with_the_by_product_in_the_gas_eV": {"r²SCAN+rVV10": 2.64, "rev-vdW-DF2": 1.85, "optB88-vdW": 2.14, "spread": "0.79 eV (30%)"}, "vibrations": "calculated and estimated", "log10_rate_per_molecule_per_second": {"r²SCAN+rVV10": [-10.6, -6.0, -2.8], "rev-vdW-DF2": [-2.4, 0.2], "optB88-vdW": [-5.7, -2.0, 0.5]}, "notes_on_the_results": {"doubts": ["A constrained structure stands in for its transition state, so its rate is rough.", "The layer is crowded, in that its weakest molecule gains 0.5 eV less than a lone one in r²SCAN+rVV10. Any one molecule's loss can relieve that, so a fast loss may only thin the layer."]}}, "loss_by_H₂O": {"equation": "C₆H₅S* + H₂O → PhSH + OH*", "doubts": ["Some of these results are doubtful; see the notes after them."], "reaction_energy_with_the_by_product_in_the_gas_eV": {"r²SCAN+rVV10": 0.98, "rev-vdW-DF2": 0.82, "optB88-vdW": 0.92, "spread": "0.16 eV (16%)"}, "vibrations": "calculated", "log10_rate_per_molecule_per_second": {"r²SCAN+rVV10": [-4.8, -3.4, -2.5], "rev-vdW-DF2": [-3.1], "optB88-vdW": [-4.9, -3.5, -2.5]}, "notes_on_the_results": {"doubts": ["This is of H₂O's binding. The face has rearranged under the bound molecule, in that 3 of its Cu–S bonds parted. The binding includes that, and no barrier to it was searched for.", "The layer is crowded, in that its weakest molecule gains 0.5 eV less than a lone one in r²SCAN+rVV10. Any one molecule's loss can relieve that, so a fast loss may only thin the layer."]}}}, "HfO₂": {"form": "a layer of C₆H₅S from PhSH, held by S–Hf bonds, in place of some of the face's OH (PhSH + OH* → C₆H₅S* + H₂O)", "height_Å": 4.6, "bonds_to_the_face": {"S–Hf": {"for_each_molecule": 1.8, "mean_Å": 2.68}}, "share_of_the_face_hidden_from_above": 0.97, "widest_opening_from_above_Å": 0.9, "widest_opening_with_one_missing_Å": 0.9, "face's_protons_left_in_the_cell": {"O–H": 3}, "energy_of_adding_the_first_eV": {"r²SCAN+rVV10": -0.27, "rev-vdW-DF2": -0.2, "optB88-vdW": -0.3, "HSE06-D3(BJ)": -0.56, "ωB97M-V": -0.3, "spread": "0.36 eV (133%)"}, "loss_by_heat": {"equation": "C₆H₅S* + H* → PhSH", "doubts": ["Some of these results are doubtful; see the notes after them."], "note": "In r²SCAN+rVV10 its top is crossed far faster than this, and the rate is set by the escape of what leaves.", "reaction_energy_with_the_by_product_adsorbed_eV": {"r²SCAN+rVV10": 0.23, "rev-vdW-DF2": 0.14, "optB88-vdW": 0.13, "HSE06-D3(BJ)": 0.32, "ωB97M-V": 0.29, "spread": "0.19 eV (83%)"}, "reaction_energy_with_the_by_product_in_the_gas_eV": {"r²SCAN+rVV10": 1.46, "rev-vdW-DF2": 1.24, "optB88-vdW": 1.48, "HSE06-D3(BJ)": 1.68, "ωB97M-V": 1.69, "spread": "0.45 eV (31%)"}, "vibrations": "calculated", "log10_rate_per_molecule_per_second": {"r²SCAN+rVV10": [2.9, 7.8], "rev-vdW-DF2": [5.5, 7.9, 9.4], "optB88-vdW": [2.6, 5.5, 7.5], "HSE06-D3(BJ)": [0.2, 3.7, 6.0], "ωB97M-V": [0.1, 3.6, 6.0]}, "notes_on_the_results": {"doubts": ["The layer is crowded, in that its weakest molecule gains 0.7 eV less than a lone one in r²SCAN+rVV10. Any one molecule's loss can relieve that, so a fast loss may only thin the layer."]}}, "loss_by_H₂O": {"equation": "C₆H₅S* + H₂O → PhSH + OH*", "doubts": ["Where a top has no imaginary vibration, its softest one is taken as the reaction's.", "Some of these results are doubtful; see the notes after them."], "reaction_energy_with_the_by_product_in_the_gas_eV": {"r²SCAN+rVV10": 0.03, "rev-vdW-DF2": 0.0, "optB88-vdW": 0.16, "HSE06-D3(BJ)": 0.42, "ωB97M-V": 0.14, "spread": "0.42 eV"}, "vibrations": "calculated", "log10_rate_per_molecule_per_second": {"r²SCAN+rVV10": [-2.7, -0.9, -0.5], "rev-vdW-DF2": [-2.9, -2.0, -1.5], "optB88-vdW": [-3.0, -1.7, -1.2], "HSE06-D3(BJ)": [-3.3, -2.3, -1.7], "ωB97M-V": [-4.0, -1.8, -1.3], "spread": [1.3, 1.4, 1.2]}, "notes_on_the_results": {"doubts": ["A stretch of its way has no located saddle, and a higher one may lie there.", "Its top has no imaginary vibration among the atoms that were moved, so it's very flat, or needs more of the face to move.", "The layer is crowded, in that its weakest molecule gains 0.7 eV less than a lone one in r²SCAN+rVV10. Any one molecule's loss can relieve that, so a fast loss may only thin the layer."]}}, "notes_on_the_results": {"doubts": ["At 200 °C, with the inhibitor at 100 Pa and what it gives off at 0.1 Pa, this layer's free energy is about 0.4 eV a cell above that of a layer of 3 molecules, by r²SCAN+rVV10 and a lone molecule's thermal terms. So it would fill only with more of the inhibitor, or less of that gas."]}}}, "precursor_on_a_full_layer": {"Cu(111)": {"cell": "1.48 nm², with 204 atoms in the slab and its layer, 2×2 k-points and a cutoff of 510 eV", "not_searched": ["The clean face's reaction HfCp(NMe₂)₃ → Hf(NMe₂)₃* + C₅H₅* wasn't searched here.", "The products of scission of its Hf–NMe₂ bond didn't keep their bonds as DFT relaxed them."], "whole_molecule": {"held_by": "no bond or hydrogen bond, going by distances", "shortest_distances_Å": {"its Hf to an inhibitor's H": 3.27}, "height_of_its_Hf_above_the_undisturbed_layer's_highest_heavy_atom_Å": 4.1, "bader_charge_of_the_bound_molecule_e": 0.01, "binding_energy_eV": {"r²SCAN+rVV10": -0.65, "rev-vdW-DF2": -0.61, "optB88-vdW": -0.9, "spread": "0.29 eV (45%)"}, "vibrations": "estimated", "desorption": {"log10_rate_constant_per_second": {"r²SCAN+rVV10": [12.7, "at once", "at once"], "rev-vdW-DF2": ["at once", "at once", "at once"], "optB88-vdW": [9.8, 11.6, 12.8]}}}}, "HfO₂": {"note": "These take the layer as given, though r²SCAN+rVV10 doesn't show it to stay at 150 or 250 or 350 °C.", "cell": "1.19 nm², with 155 atoms in the slab and its layer, 1×1 k-points and a cutoff of 540 eV", "not_searched": ["The clean face's reaction O–H* + HfCp(NMe₂)₃ → O–Hf(NMe₂)₃* + CpH wasn't searched here.", "The clean face's reaction HfCp(NMe₂)₃ → Hf(C₅H₅)(NMe₂)₂* + NMe₂* wasn't searched here."], "whole_molecule": {"held_by": "no bond or hydrogen bond, going by distances", "shortest_distances_Å": {"its N to an inhibitor's H": 2.51}, "height_of_its_Hf_above_the_undisturbed_layer's_highest_heavy_atom_Å": 2.6, "bader_charge_of_the_bound_molecule_e": 0.01, "binding_energy_eV": {"r²SCAN+rVV10": -0.82, "rev-vdW-DF2": -0.74, "optB88-vdW": -1.06, "HSE06-D3(BJ)": -0.89, "ωB97M-V": -0.95, "spread": "0.32 eV (39%)"}, "vibrations": "estimated", "desorption": {"log10_prefactor_per_second_at_250_C": 19.1, "log10_rate_constant_per_second": {"r²SCAN+rVV10": [10.6, 12.3, "at once"], "rev-vdW-DF2": [11.6, "at once", "at once"], "optB88-vdW": [7.8, 10.0, 11.5], "HSE06-D3(BJ)": [9.9, 11.7, 12.8], "ωB97M-V": [9.1, 11.0, 12.3], "spread": [3.8, null, null]}}}}}, "precursor_on_a_layer_with_one_molecule_missing": {"Cu(111)": {"cell": "1.48 nm², with 192 atoms in the slab and its layer, 2×2 k-points and a cutoff of 510 eV", "not_searched": ["The clean face's reaction HfCp(NMe₂)₃ → Hf(NMe₂)₃* + C₅H₅* wasn't searched here."], "whole_molecule": {"held_by": "no bond or hydrogen bond, going by distances", "shortest_distances_Å": {"its H to an inhibitor's H": 2.15}, "height_of_its_Hf_above_the_undisturbed_layer's_highest_heavy_atom_Å": 3.9, "bader_charge_of_the_bound_molecule_e": 0.01, "binding_energy_eV": {"r²SCAN+rVV10": -0.69, "rev-vdW-DF2": -0.58, "optB88-vdW": -0.87, "spread": "0.29 eV (42%)"}, "vibrations": "estimated", "desorption": {"log10_rate_constant_per_second": {"r²SCAN+rVV10": [12.2, "at once", "at once"], "rev-vdW-DF2": ["at once", "at once", "at once"], "optB88-vdW": [10.1, 11.8, 13.0]}}}, "other_reactions": [{"equation": "HfCp(NMe₂)₃ → C₁₁H₂₂HfN₃* + H*, by C–H scission", "doubts": ["Its way in between the inhibitors wasn't followed all the way from the gas, and may have a higher point.", "Some of these results are doubtful; see the notes after them."], "r²SCAN+rVV10": {"reaction_energy_eV": 0.72}, "notes_on_the_results": {"doubts": ["Its saddle wasn't followed down to the reactants and the products.", "Its product has a HfC₁₁H₂₂N₃ with no bond to the face or the layer. Whether that would stay wasn't calculated.", "The search drew one of the face's own Cu atoms 2.0 Å up, and the energies include that. No barrier to that was calculated."]}}]}, "HfO₂": {"note": "These take the layer as given, though r²SCAN+rVV10 doesn't show it to stay at 150 or 250 or 350 °C.", "cell": "1.19 nm², with 145 atoms in the slab and its layer, 1×1 k-points and a cutoff of 540 eV", "not_searched": ["The clean face's reaction O–H* + HfCp(NMe₂)₃ → O–Hf(NMe₂)₃* + CpH wasn't searched here.", "The clean face's reaction HfCp(NMe₂)₃ → Hf(C₅H₅)(NMe₂)₂* + NMe₂* wasn't searched here."], "whole_molecule": {"held_by": "no bond or hydrogen bond, going by distances", "shortest_distances_Å": {"its H to an inhibitor's S": 2.73}, "height_of_its_Hf_above_the_undisturbed_layer's_highest_heavy_atom_Å": 1.4, "bader_charge_of_the_bound_molecule_e": -0.01, "binding_energy_eV": {"r²SCAN+rVV10": -0.9, "rev-vdW-DF2": -0.77, "optB88-vdW": -1.18, "HSE06-D3(BJ)": -0.96, "ωB97M-V": -1.09, "spread": "0.41 eV (46%)"}, "vibrations": "estimated", "desorption": {"log10_prefactor_per_second_at_250_C": 19.1, "log10_rate_constant_per_second": {"r²SCAN+rVV10": [9.7, 11.5, 12.7], "rev-vdW-DF2": [11.3, 12.8, "at once"], "optB88-vdW": [8.9, 10.5], "HSE06-D3(BJ)": [8.9, 10.9, 12.2], "ωB97M-V": [7.4, 9.7, 11.2]}}}}}, "comparison": {"about": "These are calculated steps on ideal slabs, and no forecast of whether or where a film grows, even where the methods agree. A rule that we built on such steps called 22 of 50 published cases of selective deposition rightly (44%), where always saying “no selectivity” gets 25. What follows comes from the same states as the rates above. The precursor's uptake is how often an empty site gains it for at least a second. Where the bound molecule stays that long, every collision is assumed to count, less any that a calculated saddle before that state turns back. Otherwise it's the collisions times the chance of its likeliest reaction that leaves its central atom there. It has a range where a product can fall back or carry that atom off, or where the whole molecule, if it ignored its neighbours, would fill most sites but leaves within a second, as the further step that uses that state up takes a second or no time. Where r²SCAN+rVV10 has a by-product leave within that second, its calculated exit is the further step, and gives no range. By our own criterion the inhibitor stays where a lone molecule takes the layer's form within 100 s at 100 Pa, and then can't return to the gas within a second. A form that loses an H to a metal, or an acidic one to a bare metallic nitride's N or a metal's adsorbed O (whose hop to the metal is assumed), stays instead unless it's over 0.2 eV uphill in free energy, with that H adsorbed or gone as H₂ at 0.1 Pa, and always where we lack the H's energy. The layer is then taken to be complete, unless heat removes one of its molecules, or takes one over the top of a scission on a metal (other than a β hydrogen's), within a second, which may only thin it, and the precursor then has no rate. Nor has it where a form that wouldn't last crosses such a top, or loses one of two fragments other than H, sooner than it returns to the gas. Otherwise, where no form stays the surface is taken to be clean, though a few molecules may still break there, and where only another form does, whose layer wasn't calculated, the precursor has no rate. A layer is full by our own cut-off on what a further molecule gains, and a missing molecule's site is as it was before the inhibitor came. Further bonds, cross-links and reactions of a molecule's leftover ligands are left out, and only a few sorts of loss were searched. A form that has given off a by-product is assumed not to return, though on a hydroxylated oxide it might, by taking a neighbouring OH's proton.", "the_inhibitor's_fate": {"Cu(111)": {"r²SCAN+rVV10": ["stays", "stays", "stays"], "rev-vdW-DF2": ["stays", "stays", "thins or decomposes"], "optB88-vdW": ["stays", "stays", "thins or decomposes"]}, "HfO₂": {"r²SCAN+rVV10": ["thins or decomposes", "thins or decomposes", "thins or decomposes"], "rev-vdW-DF2": ["thins or decomposes", "thins or decomposes", "thins or decomposes"], "optB88-vdW": ["thins or decomposes", "thins or decomposes", "thins or decomposes"], "HSE06-D3(BJ)": ["thins or decomposes", "thins or decomposes", "thins or decomposes"], "ωB97M-V": ["thins or decomposes", "thins or decomposes", "thins or decomposes"]}}, "log10_of_the_precursor's_uptake_on_Cu(111)_over_that_on_HfO₂": {"without the inhibitor": {"r²SCAN+rVV10": [0.0, -0.1, -0.8], "rev-vdW-DF2": [-1.6, -2.5, -2.8], "optB88-vdW": [-0.1, -0.8, -1.6], "spread": [1.6, 2.4, 2.0]}}, "at_250_C": {"the inhibitor": "By r²SCAN+rVV10, on Cu(111) the inhibitor stays, and on HfO₂ it thins or decomposes. On HfO₂ heat removes a better-held molecule of the layer in about 10^-6 s (C₆H₅S* + H* → PhSH, +1.5 eV), which may only thin it, as it's crowded. What that leaves can differ from the calculated gap. On HfO₂ H₂O removes a better-held molecule of the layer in very roughly 10^1 s (C₆H₅S* + H₂O → PhSH + OH*, +0.0 eV), which may only thin it, as it's crowded. What that leaves can differ from the calculated gap.", "without the inhibitor": "By r²SCAN+rVV10, on Cu(111) the precursor is taken up by reacting (HfCp(NMe₂)₃ → C₁₁H₂₂HfN₃* + H*, by C–H scission), at about 10^4 s⁻¹. On Cu(111) that holds only if the H that it loses doesn't return, which is unlikely unless it reacts further, as the step is uphill in free energy even with that H gone as H₂. On HfO₂ the precursor is taken up by reacting (O–H* + HfCp(NMe₂)₃ → O–Hf(C₅H₅)(NMe₂)₂* + HNMe₂), at about 10^4 s⁻¹. Its calculated uptake is within tenfold on the two by r²SCAN+rVV10 and optB88-vdW, but at least tenfold faster on HfO₂ by rev-vdW-DF2. It's over 1 s⁻¹ on both by all 3 methods."}}, "run_times": {"about": "Measured hours of all the calculations that this pair draws on, most of which other records share. A card is a GPU.", "programs": ["dft", "dft", "PET-MAD-S 1.6.0", "dft-python", "simple-dftd3 1.7"], "r²SCAN+rVV10": {"core_hours": 2600.59, "card_hours": 0.13}, "rev-vdW-DF2": {"core_hours": 288.33}, "optB88-vdW": {"core_hours": 296.86}, "HSE06-D3(BJ)": {"core_hours": 79.9, "card_hours": 0.28}, "ωB97M-V": {"core_hours": 228.35, "card_hours": 0.58}, "searches, and other runs": {"core_hours": 1178.4, "card_hours": 0.39}}}